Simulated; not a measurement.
{"series": "The residual resistivity of PtSi (MnP type) with vacancies on sites of Pt", "what_changes": "their number", "about": "These values are gathered from the members' own records, and the series may have further members that aren't given here. A pair of members is compared in the methods that have both. The methods disagree on it if two put it in opposite orders, each by more than any stated margin, and it's otherwise too close to tell if one is within that margin. Signs are counted likewise. A percentage is null where the mean size is within the margin. Agreement between methods doesn't show that they're right.", "quantities": [{"quantity": "the residual resistivity, in µΩ·cm", "methods_and_checks": ["The Kubo–Greenwood formula on plane-wave DFT in VASP, with our own extrapolation from an added scattering rate η to none, in three random supercells of about 200 sites, with their atoms at rest after relaxations by a learned potential and then PBEsol. The cells' scatter leaves a value unsure by several per cent or more, in all the methods alike, so close members' order is unsure. We didn't calculate whether a crystal would hold so much disorder. We compared about 680 of our results with about 3 defects for each 100 sites, in PBEsol, with the dilute limit by another method and program, which they needn't match exactly. In hosts with ample carriers, about 530 defects with no spin gave a median of 0.99 times that limit, with four fifths between 0.78 and 1.22 times, and all between 0.3 and 2.5. Another 70 weak scatterers, whose limit is under 5 µΩ·cm, gave 0.8 to 2.3 times, and 34 that were run with spin 0.2 to 1.9. In semimetals and other hosts with few carriers, 46 gave 0.1 to 3.3 times. That leaves out the cases that we call unresolved and ten whose guests lay in another place, and no larger amount was compared. The functionals share these errors, so their spread is no bound on them. This method narrowly passed its lab check on crystals. r²SCAN (or PBEsol, for three with moments) was off by a factor of 1.32 on average, where our limit for passing is 1.35, against the measured residual resistivities of 21 crystals with 2 to 26% of vacancies or solutes. It gave 0.6 to 1.3 times the measured value, but 3.5 times for one nitride whose perfect crystal is unstable. It put in the right order all ten pairs that differ only in amount, and whose measured values differ by over 20%. None had interstitials or exchanged atoms, and none was of NiAl, TiN, Ru, Mo, Rh or Ir."], "members": [{"member": "3.0 for each 100 of all its sites, which is 6% of its Pt sites", "note": "Even with no defects, the shaken crystal's atoms ended 0.10 Å (rms) from the sites that another functional gave, so the host is unstable, or its structure depends on the functional. Its own distortion is in these values and in the perfect crystal's. In our other runs, in r²SCAN, this crystal distorted throughout a point defect's cell, so part of the value may come from the host's own distortion.", "r²SCAN": 86.0, "PBEsol": 86.0, "LDA": 86.6}, {"member": "6.0 for each 100 of all its sites, which is 12% of its Pt sites", "note": "Even with no defects, the shaken crystal's atoms ended 0.10 Å (rms) from the sites that another functional gave, so the host is unstable, or its structure depends on the functional. Its own distortion is in these values and in the perfect crystal's. In our other runs, in r²SCAN, this crystal distorted throughout a point defect's cell, so part of the value may come from the host's own distortion.", "r²SCAN": 143.0, "PBEsol": 139.0, "LDA": 139.0}, {"member": "12.0 for each 100 of all its sites, which is 24% of its Pt sites", "note": "Even with no defects, the shaken crystal's atoms ended 0.10 Å (rms) from the sites that another functional gave, so the host is unstable, or its structure depends on the functional. Its own distortion is in these values and in the perfect crystal's. In our other runs, in r²SCAN, this crystal distorted throughout a point defect's cell, so part of the value may come from the host's own distortion. A cell changed its shape by 4%, which a film's surroundings might not allow.", "r²SCAN": 206.0, "PBEsol": 197.0, "LDA": 196.0}], "agreement": {"margin": 2.0, "all methods": {"on_each_member's_sign": {"agree": 3, "disagree": 0}, "on_each_pair's_order": {"agree": 3, "disagree": 0}}, "PBEsol against r²SCAN": {"on_each_member's_sign": {"agree": 3, "disagree": 0}, "on_each_pair's_order": {"agree": 3, "disagree": 0}, "mean_difference": -4.33, "mean_absolute_difference_as_percent_of_the_mean_size": 3.0, "mean_absolute_difference_in_changes_between_members_as_percent_of_their_mean_size": 7.5}, "LDA against r²SCAN": {"on_each_member's_sign": {"agree": 3, "disagree": 0}, "on_each_pair's_order": {"agree": 3, "disagree": 0}, "mean_difference": -4.47, "mean_absolute_difference_as_percent_of_the_mean_size": 3.4, "mean_absolute_difference_in_changes_between_members_as_percent_of_their_mean_size": 8.8}}}]}